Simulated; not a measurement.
{"formula": "RbNbF6", "space_group": "R-3", "property": "effective masses", "method": {"name": "r²SCAN without spin–orbit coupling or phonons, as the bare bands' conductivity masses, averaged over each edge's carriers at 300 K", "program": "The DFT code and BoltzTraP2 26.3.1"}, "notes": ["A carrier's mass is the harmonic mean over directions.", "The distance to the next band is the least at one k-point, among the states within 0.1 eV of the edge.", "Coordinates of k are in the reciprocal axes of the conventional cell.", "The remaining notes are on the crystal's structure and ground state.", "The gap of a halide in r²SCAN is typically 25 to 35% too narrow, by our tests."], "caution": "Some of these results are doubtful; see the notes after them.", "structure": {"cell": {"a": 7.621, "c": 7.728}, "sites": [["Rb", "3a", 0, 0, 0], ["Nb", "3b", 0, 0, 0.5], ["F", "18f", 0.0595, 0.2248, 0.6457]], "relaxed_in": "r²SCAN", "starting_structure": "a calculated one, made by putting other elements into a structure from the Materials Project or the Crystallography Open Database and relaxing it with the learned potential PET-OMat"}, "values": {"electron_mass_mₑ": 26, "electron_masses_by_direction_mₑ": {"in the ab plane": 25, "along c": 27}, "electron_density_of_states_mass_mₑ": 27, "effective_density_of_conduction_states_at_300_K_per_cm3": 3.5e+21, "conduction_bottom_at": "zone-boundary point k = (0.5, 0.5, 0)", "distance_to_the_next_conduction_band_eV": 0.0, "hole_mass_mₑ": 25, "hole_masses_by_direction_mₑ": {"in the ab plane": 22, "along c": 38}, "hole_density_of_states_mass_mₑ": 29, "effective_density_of_valence_states_at_300_K_per_cm3": 4e+21, "valence_top_at": "near k = (0.06, 0.17, 0.06)", "distance_to_the_next_valence_band_eV": 0.0}, "ground_state": {"method": "r²SCAN", "program": "dft", "energy_above_hull_meV_per_atom": 0, "magnetic_order": "none"}, "notes_on_the_results": {"on_the_method": {"known_error": "We have no test on bands as narrow as its electrons' and holes', whose masses depend strongly on the functional, and whose real carriers often hop as small polarons."}}, "run_times": {"this_property": ["r²SCAN single point with band energies, 2 runs (8 atoms, 81 k-points): 5 s (bands at 1 k-point) and 15 s (bands at 78 k-points) on 4 vCPUs.", "r²SCAN single point with band energies, 3 runs (8 atoms, 81 k-points): from 8 s (bands at 320 k-points) to 9 s (bands at 304 k-points) on 16 vCPUs (Intel Xeon), summing to 25 s.", "BoltzTraP2, band interpolation and Boltzmann transport (8 atoms, 9 bands, 342 irreducible k-points): 9 s on 4 vCPUs (AMD EPYC).", "Together these used 8.6 vCPU-minutes."]}}